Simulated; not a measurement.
{"formula": "C7H14CdN2O11P2", "space_group": "P-1", "property": "refractive index and optical absorption", "method": {"name": "r²SCAN+rVV10 by independent particles, moved to HSE06's gap, without excitons, local fields, phonons or spin–orbit coupling", "program": "dft", "known_error": "In our tests on 54 crystals with direct gaps over 1.2 eV, it missed the refractive index measured below the gap by 3% on average, while Abbe numbers were about a quarter too high, and absorption near the edge was often only half the measured."}, "notes": ["Local fields would lower the index and the absorption most for light polarised perpendicular to its chains.", "The onsets share the error of HSE06's gap. In our tests on 150 semiconductors to which it gave 1 to 4 eV, HSE06 missed the measured gap by 0.3 eV on average, and was up to about 1 eV too narrow in ionic ones.", "Coordinates of k are in the reciprocal axes of the conventional cell.", "The remaining notes are on the crystal's structure and ground state.", "The gap in r²SCAN+rVV10 is typically 20 to 30% too narrow, by our tests."], "structure": {"cell": {"a": 8.048, "b": 9.174, "c": 10.582, "alpha": 69.48, "beta": 70.54, "gamma": 70}, "sites": [["N", "2i", 0.0016, 0.3524, 0.3098], ["N", "2i", 0.2395, 0.6635, 0.4913], ["H", "2i", 0.0824, 0.8572, 0.6515], ["H", "2i", 0.0791, 0.4297, 0.2409], ["H", "2i", 0.1794, 0.487, 0.9393], ["H", "2i", 0.2242, 0.785, 0.4813], ["H", "2i", 0.2705, 0.1632, 0.9201], ["H", "2i", 0.26, 1.0039, 0.7069], ["H", "2i", 0.295, 0.2338, 0.4953], ["H", "2i", 0.3323, 0.947, 0.5714], ["H", "2i", 0.3789, 0.6238, 0.9807], ["H", "2i", 0.4452, 0.6843, 0.3129], ["H", "2i", 0.4564, 0.0482, 0.8722], ["H", "2i", 0.4818, 0.1356, 0.2908], ["H", "2i", 0.4981, 0.4003, 0.3058], ["H", "2i", 0.5229, 0.7215, 0.9293], ["Cd", "2i", 0.1804, 0.8752, 0.0834], ["C", "2i", 0.0197, 0.2061, 0.2769], ["C", "2i", 0.0271, 0.3173, 0.7037], ["C", "2i", 0.127, 0.5797, 0.5952], ["C", "2i", 0.148, 0.4182, 0.5962], ["C", "2i", 0.2818, 0.3561, 0.4931], ["C", "2i", 0.3687, 0.6017, 0.3903], ["C", "2i", 0.3948, 0.4474, 0.388], ["P", "2i", 0.0146, 0.7368, 0.8996], ["P", "2i", 0.2427, 0.0657, 0.2947], ["O", "2i", 0.0407, 0.8798, 0.9234], ["O", "2i", 0.0481, 0.1778, 0.6968], ["O", "2i", 0.0951, 0.6245, 0.202], ["O", "2i", 0.1473, 0.3244, 0.0018], ["O", "2i", 0.1984, 0.6012, 0.8971], ["O", "2i", 0.2336, 0.9727, 0.445], ["O", "2i", 0.306, 0.9612, 0.1957], ["O", "2i", 0.3249, 0.0637, 0.8903], ["O", "2i", 0.3535, 0.923, 0.6638], ["O", "2i", 0.3686, 0.1837, 0.2474], ["O", "2i", 0.4354, 0.6787, 0.0123]], "relaxed_in": "r²SCAN+rVV10", "starting_structure": "a measured one from the Crystallography Open Database"}, "values": {"refractive_index_at_long_wavelengths": 1.72, "electronic_permittivity": 2.96, "refractive_index_at_589_nm": 1.76, "refractive_index_at_589_nm_by_polarisation": {"at 39° from a": 1.59, "at 28° from b": 1.81, "at 47° from c": 1.87}, "birefringence_at_long_wavelengths": 0.244, "birefringence_at_589_nm": 0.279, "abbe_number": 23, "onset_of_direct_absorption_at_1_per_μm_eV": 3.76, "onset_above_band_gap_eV": 0.01, "onset_of_direct_absorption_at_10_per_μm_eV": 3.81, "direct_absorption_at_589_nm_per_μm": 0, "efficiency_of_an_ideal_solar_cell_0.5_μm_thick_by_direct_absorption_percent": 0.4}, "ground_state": {"method": "r²SCAN+rVV10", "program": "dft", "energy_above_hull_meV_per_atom": 146, "magnetic_order": "none"}, "notes_on_the_results": {"notes": ["Every transition is moved up by 0.84 eV, which makes the least direct gap 3.76 eV, as in HSE06. That is also its band gap, to within 0.02 eV.", "The transition across r²SCAN+rVV10's least direct gap, at the zone-boundary point k = (0.5, 0.5, 0.5), is weak: its Kane energy 2|p|²/m is 0.55 eV, as a mean over polarisations. That is summed over the 2 transitions within about 0.03 eV of the lowest. The first transition at that point whose mean Kane energy is 1 eV or more lies 1.26 eV higher. But absorption is strong just above that gap, so the transition across the least direct gap doesn't describe the edge.", "Some polarisation reaches 1 per μm at 3.76 eV, and each has done so by 4.62 eV. But they don't all reach it at once until 5.03 eV.", "Up to 11 eV, the mean ε₂, smoothed by 0.1 eV, has peaks of 1.8 at 3.9 eV, 3.4 at 5.1 eV, 0.93 at 6.1 eV and 1.2 at 7.4 eV."]}, "run_times": {"this_property": ["HSE06 single point with band energies (74 atoms, 18 k-points, bands at 6 k-points): 44 s on 32 vCPUs (AMD EPYC).", "r²SCAN+rVV10 single point with independent-particle optics (74 atoms, 36 k-points, 317 bands, k·p interpolation between the k-points): 95 s on 16 vCPUs (AMD EPYC).", "r²SCAN+rVV10 single point with independent-particle optics (74 atoms, 36 k-points, 1 k-point for the optics, 101 empty bands): 49 s on 16 vCPUs (AMD EPYC).", "Together these used 62 vCPU-minutes."]}}